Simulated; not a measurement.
{"formula": "Ba2Pd6AuSi", "space_group": "C2/m", "property": "optical response and colour of a metal", "method": {"name": "r²SCAN", "program": "dft", "known_error": "In our tests on 21 metals, its reflectance near 633 nm missed the measured one by 4 percentage points in the median, but by 19 to 28 in copper, TiN and AuAl₂, and in an earlier test by 38 in VN."}, "notes": ["The spectrum is that of independent particles, without local fields or spin–orbit coupling. The free electrons' damping isn't calculated, but taken as 0.1 eV. The transitions between bands are smeared by 0.1 eV, and their lifetimes, which would smooth peaks and dips, are left out.", "A reflectance is a flat surface's at normal incidence, and the colour is that of its mirror reflection in daylight. They and ε are means over polarisations. The film is free-standing and has that mean ε, and the sunlight is AM1.5G. The sphere is far smaller than the wavelength, and a value for a range is a mean over photon energy.", "The lowest plasmon is taken as the first energy at which ε₁ rises through zero with an ε₂ under 2, or under 5 if that zero is sharp."], "structure": {"cell": {"a": 11.844, "b": 5.595, "c": 8.458, "beta": 128.93}, "sites": [["Ba", "4i", 0.2686, 0, 0.8135], ["Pd", "4i", 0.254, 0, 0.3936], ["Pd", "8j", 0.0175, 0.246, 0.2941], ["Au", "2a", 0, 0, 0], ["Si", "2d", 0, 0.5, 0.5]], "relaxed_in": "r²SCAN", "starting_structure": "a calculated one from the Alexandria database"}, "values": {"unscreened_plasma_energy_of_free_electrons_eV": 3.25, "least_unscreened_plasma_energy_over_polarisations_eV": 2.78, "polarisation_of_plasmon_and_onset": "in the direction in which the crystal conducts best", "lowest_plasmon_eV": null, "interband_onset_eV": null, "reflectance_percent": {"450 nm": 51, "550 nm": 51, "633 nm": 51, "650 nm": 52}, "permittivity_at_633_nm": {"ε1": 1.9, "ε2": 20}, "interband_ε2": {"0.5 eV": 20, "0.75 eV": 22, "1 eV": 17, "1.25 eV": 16, "1.5 eV": 20, "2 eV": 19, "3 eV": 11, "5 eV": 4.7}, "colour_CIELAB": {"L*": 77, "a*": 1, "b*": 0, "C*": 1}, "sunlight_absorbed_by_an_opaque_piece_percent": 49, "daylight_through_a_10_nm_film_percent": 26, "width_of_hyperbolic_range_eV": 0.0, "absorption_of_a_small_sphere_in_water_um2_per_um3": {"400 to 700 nm": 17, "700 to 1350 nm": 5.6}, "mean_interband_ε2_from_800_to_2500_nm": 19}, "ground_state": {"method": "r²SCAN", "program": "dft", "energy_above_hull_meV_per_atom": 35, "magnetic_order": "none"}, "notes_on_the_results": {"notes": ["The free electrons' plasma energy is 3.25 eV (3.7 at 7° from c, 3.3 along b and 2.8 nearly perpendicular to the bc plane). The plasmon is given for light polarised in the direction in which the crystal conducts best. That polarisation's ε₁ first rises through zero at 0.88 eV, but with an ε₂ of 18 that is too damped to count as a plasmon. That polarisation has no plasmon up to 24 eV.", "Up to 8 eV, the mean ε₂ of the transitions between bands has a local peak of 22 at 1.7 eV. For light polarised in the direction in which the crystal conducts best, the ε₂ of the transitions between bands is already over 1 at 0.3 eV, the lowest energy that is looked at, so no onset is given.", "At 633 nm, by axis, ε is −1.3 + 22i nearly perpendicular to the bc plane, 3.1 + 21i at 6° from c and 4.0 + 16i along b. Depending on the polarisation, the reflectance runs from 46 to 56%, a contrast of 10 points.", "The absorption of a small sphere of it in water has no strong, clear peak between 0.5 and 5 eV, but rises to 87 μm² per μm³ by 5 eV. The sphere's plasmon needs ε₁ near −3.5 and a small ε₂.", "From 5.63 eV to 7.40 eV, ε₁ is negative for one polarisation and positive for another, and that is the widest of several such stretches. But to count as hyperbolic it has to be larger in size than ε₂ in both, and no such range is 0.05 eV wide. Within that stretch it comes nearest at 6.55 eV, where ε is −0.60 + 3.3i at 17° from c and 0.64 + 3.5i at 56° from a."]}, "run_times": {"this_property": ["r²SCAN single point with independent-particle optics (10 atoms, 288 k-points, 144-point k-mesh for the optics, 179 bands, k·p interpolation between the k-points): 75 s on 16 vCPUs (AMD EPYC)."]}}